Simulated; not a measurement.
{"formula": "CaMg3GeN4", "space_group": "Cm", "property": "point defect", "of": {"defect": "Ca on Mg's site", "site": ["Mg", "2a", 0.7895, 0, 0.152]}, "method": {"name": "DD-RSH-CAM supercell at one k-point, with the atoms held where r²SCAN left them after a search in PBEsol, and corrected for its size", "program": "VASP 6.6.1, with our DFT code for the band gap and the permittivities, and pydefect 0.10.1 for the correction"}, "notes": ["An electron that might trap itself beside it wasn't sought. Only the nearest neighbours are listed, so longer bonds may be left out.", "The remaining notes are on the crystal's structure and ground state.", "The gap in r²SCAN is typically 20 to 30% too narrow, by our tests."], "caution": "Some of these results are doubtful; see the notes after them.", "values": {"host_band_gap_eV": 2.9, "stable_charges": null, "transition_levels": [{"charges": "+1/0", "above_valence_band_eV": null, "below_conduction_band_eV": null}]}, "structure": {"cell": {"a": 11.378, "b": 3.296, "c": 8.249, "beta": 131.99}, "sites": [["Ca", "2a", 0, 0, 0], ["Mg", "2a", 0.1413, 0, 0.7886], ["Mg", "2a", 0.3381, 0, 0.5367], ["Mg", "2a", 0.7895, 0, 0.152], ["Ge", "2a", 0.5856, 0, 0.3785], ["N", "2a", 0.1395, 0, 0.5378], ["N", "2a", 0.3815, 0, 0.1127], ["N", "2a", 0.5566, 0, 0.8377], ["N", "2a", 0.7257, 0, 0.333]], "relaxed_in": "r²SCAN", "starting_structure": "a calculated one, made by putting other elements into a structure from the Materials Project or the Crystallography Open Database and relaxing it with the learned potential PET-OMat"}, "ground_state": {"method": "r²SCAN", "program": "our DFT code", "energy_above_hull_meV_per_atom": 47, "magnetic_order": "none"}, "notes_on_the_results": {"notes": ["Charges from +2 to −2 were calculated, in a supercell of 72 atoms whose images lie 10.6 Å apart. There, at one mean-value k-point, away from Γ, VASP relaxed 17 defect structures with PBEsol, and then, with r²SCAN, the best at each charge that the defect held. A relaxation stops, often at its first step in the second functional, once it is predicted to gain under 4 meV more in the first or 8 meV in the second, and that gain is counted. One that runs out of steps may have up to 50 meV left. The size correction (after Kumagai and Oba) uses a static permittivity of 10.5 to 15.8 by axis. Of three sites it is on the one that is lowest at a charge of 0, by 0.12 and 0.17 eV in PBEsol. Its other charges were started only there, and on another site its levels may differ.", "VASP then ran DD-RSH-CAM on two of the defect's structures and on the perfect cell, with the atoms held. Those are the states that were stable in r²SCAN or might become so, and the hybrid hasn't tested any other charge. The valence-band top is the perfect cell's highest level, moved by r²SCAN's step from its k-point to the true top, and the gap of 2.9 eV is DD-RSH-CAM's by our DFT code. DD-RSH-CAM's share of exact exchange falls from 100% at short range to 20% at long range, which is the inverse of the crystal's electronic permittivity, and is half way between at 0.4 Å.", "The study in r²SCAN has these doubts. A hole traps itself beside it by 0.33 eV, and in the perfect crystal by perhaps 0.24 eV, so the defect hardly binds it, and the energy and levels at a charge of +1 aren't counted. The hybrid ran only on its structures, so a level beside a charge of +1 isn't settled here either.", "As the Fermi level rises through the gap, the defect's charge seems to go from +1 to 0. (+1/0) isn't settled, and came out 0.63 eV above the valence-band top and 2.27 eV below the conduction-band bottom. No negative state was found to be stable in the gap.", "Counting from the valence-band top, the study from r²SCAN's energies, in HSE06's gap of 2.3 eV, has (+1/0) at 0.33 eV. That puts (+1/0) 2.00 eV below HSE06's conduction-band bottom. That study's energy at a charge of +1 isn't plain r²SCAN's, whose self-interaction tends to spread a carrier. The trapped hole's energy is taken from its orbital, as calculated in the same structure without that carrier. Not all of that study's levels are settled.", "At a charge of 0, it has 5 N at 2.20 to 2.66 Å, where Mg had 4 N at 2.05 to 2.13 Å, and lies 0.3 Å off the site. At a charge of +1, with one unpaired electron and 85% of the atoms' spin on three N, it has 5 N at 2.19 to 2.60 Å, where Mg had 4 N at 2.05 to 2.13 Å, and lies 0.3 Å off the site.", "With self-interaction taken out, the study in r²SCAN traps a hole 0.33 eV from the valence-band top, at a charge of +1. Methods can differ by half an eV or more on such a carrier, even on one structure.", "The remaining notes are on the crystal's structure and ground state.", "The crystal lies 47 meV per atom above another structure of this formula, one built by analogy with a form of CaMg₃SiN₄, in space group I4_1/a."], "on_the_method": {"known_error": "This sort of defect wasn't checked systematically, but donors' levels deeper than 0.1 eV were 0.4 eV from measured ones on average, and anion vacancies' 0.2 eV."}}, "run_times": {"this_property": ["Our DFT code, r²SCAN DFPT permittivity and Born charges with their ground state (9 atoms, 144 k-points, further k-points of its own for the field's response): 71 s on 16 vCPUs (Intel Xeon).", "Our DFT code, RPA@r²SCAN dielectric matrix at one q-point with its ground state (9 atoms, 3 k-points, 1,032 empty bands, 150 eV screening cutoff): 12 s on 16 vCPUs (Intel Xeon).", "Our DFT code, DD-RSH-CAM single point (9 atoms, 81 k-points): 19 s on 16 vCPUs (AMD EPYC).", "Our DFT code, DD-RSH-CAM's screened stand-in single point with band energies (9 atoms, 81 k-points, bands at 2 k-points): 63 s on 16 vCPUs (Intel Xeon).", "Our DFT code, r²SCAN single point (9 atoms, 81 k-points): 13 s on 4 vCPUs (Intel Xeon).", "Our DFT code, HSE06 single point with band energies (9 atoms, 81 k-points, bands at 2 k-points): 62 s on 16 vCPUs (Intel Xeon).", "Our DFT code, r²SCAN single point with band energies (9 atoms, 192 k-points, bands at 4 k-points): 18 s on 4 vCPUs (Intel Xeon).", "Our DFT code, r²SCAN DFPT Γ-point phonons, permittivity and Born charges with their ground state (9 atoms, 144 k-points, further k-points of its own for the field's response): 4.3 min on 4 vCPUs (Intel Xeon Platinum 8259CL).", "pydefect, finite-size charge corrections, 18 runs: 2 to 3 s each on 4 vCPUs, summing to 39 s.", "Its runs, timed or not, include those on the perfect crystal, and the semilocal search for the defect's structures."]}}